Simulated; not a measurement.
{"formula": "Ba2CoUO6", "space_group": "Fm-3m", "property": "surface energy and band edges", "of": {"face": "(1 1 0)", "termination": "half a plane of O, with Ba2CoUO2 at 1.48 Å beneath it as cut"}, "method": {"name": "r²SCAN+U (U = 2.3 eV on Co and 1 eV on uranium) on a slab, with HSE06 for the band edges that are marked so", "program": "dft", "known_error": "Magnets with a gap are untested, and on ten faces of other crystals ionisation energies were on average 0.8 eV too low in r²SCAN and 0.4 eV off in HSE06, and up to 1.7 and 1.1 too low. No slab in those tests had a U."}, "notes": ["The slab was started in the crystal's magnetic order, and no other was tried at the face.", "The band edges are the crystal's own, and leave out the face's states in the gap.", "The moments are sizes, for each element's outermost atoms, however deep those lie. Each is within a sphere whose radius is about 0.4 of its atom's shortest bond, so a change in that bond at the face changes the value by that alone.", "The cut leaves half of one plane on each side, and a face that ends in a whole plane can have very different values.", "The cut breaks 24.1 Ba–O (2.95 to 2.99 Å) and 8.0 Co–O (2.12 Å) bonds per nm², for the two new faces together.", "The slab is bare and stoichiometric. A learned potential (PET-OMat) chose its cut and starting positions, from which r²SCAN+U relaxed it, with its middle held. A reconstruction may have been missed.", "The remaining notes are on the crystal's structure and ground state.", "In our tests on oxides, the gap in r²SCAN with a U missed measured ones by 0.5 eV on average, and was about as often too wide as too narrow.", "With spin–orbit coupling a gap in r²SCAN+U is usually too narrow, so it needn't be nearer the real one than the gap without.", "r²SCAN+U can choose the wrong magnetic order, or give one to a crystal that really has none."], "caution": "Some of these results are doubtful; see the notes after them.", "structure": {"cell": {"a": 8.395}, "sites": [["Ba", "8c", 0.25, 0.25, 0.25], ["Co", "4a", 0, 0, 0], ["U", "4b", 0.5, 0.5, 0.5], ["O", "24e", 0.252, 0, 0]], "relaxed_in": "r²SCAN+U (U = 2.3 eV on Co and 1 eV on uranium)", "starting_structure": "a calculated one from the Materials Project", "slab": {"atoms": 60, "thickness_A": 17.8, "surface_cell": {"a": 5.93, "b": 8.39, "gamma": 90.0}}}, "values": {"surface_energy_J_per_m2": 0.9, "ionisation_energy_eV": 5.55, "electron_affinity_eV": 3.77, "ionisation_energy_hse06_eV": 6.14, "electron_affinity_hse06_eV": 3.16, "gap_at_face_eV": 1.41, "filled_surface_states_above_valence_top_eV": 0.37, "tensile_surface_stress_averaged_over_directions_N_per_m": 0.1, "outer_atoms_move_out_from_slab_middle_A": {"O": -0.21}, "moment_within_spheres_of_topmost_atoms_μB": {"Co": 2.44}, "their_moment_within_spheres_in_the_crystal_μB": {"Co": 2.61}}, "ground_state": {"method": "r²SCAN+U", "program": "dft", "energy_above_hull_meV_per_atom": 0, "magnetic_order": "antiferromagnetic"}, "notes_on_the_results": {"notes": ["The band edges in HSE06 rest on its gap for the crystal, of 2.98 eV. Spin–orbit coupling, which is left out, may narrow this gap, as it does those of UO₃'s forms by 0.4 to 1.0 eV (Wei et al., 2025). Without it, HSE06's gaps for four of those are 0.3 to 1.3 eV wider than the measured ones.", "In HSE06 the crystal and the slab may have their open shells in different states, so its band edges are less sure.", "In the slab's middle, the orbitals that have a U started from the crystal's own filling. Near its faces they went on from a thinner slab's, which had started from that too. The free atoms were slightly shaken. Some or all of the outer Co ions ended in another filling than the crystal's. The outer ions' other fillings weren't searched, and one may lie lower.", "The values leave out spin–orbit coupling, which takes the crystal's gap from 1.78 to 1.53 eV, and can move both band edges."]}, "run_times": {"this_property": ["The learned potential PET-OMat, first guess at the structure, which DFT may not use (20 atoms): 6 s on 4 vCPUs (AMD EPYC).", "The learned potential PET-OMat, screening and relaxations of candidate slabs, 5 runs: from 14 s (at most 96 atoms) to 5.1 min (at most 96 atoms, 7 faces) on 16 vCPUs, summing to 13 min.", "r²SCAN+U relaxation in a fixed cell, with its SCF unconverged (100 atoms, 4 k-points, spin-polarised, cell with vacuum, 3 steps): 1.8 h on 32 vCPUs (Intel Xeon).", "r²SCAN+U relaxation in a fixed cell (100 atoms, 4 k-points, spin-polarised, cell with vacuum, 7 steps): 2.7 h on 32 vCPUs (Intel Xeon).", "r²SCAN+U relaxation in a fixed cell, 7 runs (spin-polarised): from 2.7 min (20 atoms, 60 k-points, 4 steps) to 2.3 h (60 atoms, 6 k-points, cell with vacuum, 25 steps) on 16 vCPUs, summing to 5.1 h.", "r²SCAN+U single point, 2 runs (20 atoms, 40 k-points, spin-polarised): 53 to 69 s each on 4 vCPUs (AMD EPYC).", "r²SCAN+U single point, 2 runs (100 atoms, spin-polarised, cell with vacuum): 8.7 min (8 k-points) and 9.6 min (4 k-points) on 32 vCPUs.", "r²SCAN+U single point, 6 runs (spin-polarised): from 25 s (20 atoms, 60 k-points) to 9.2 min (60 atoms, 8 k-points, cell with vacuum) on 16 vCPUs, summing to 21 min.", "r²SCAN+U single point with band energies, 2 runs (spin-polarised, cell with vacuum): 7.8 min (60 atoms, 12 k-points, bands at 29 k-points) and 27 min (100 atoms, 8 k-points, bands at 22 k-points) on 32 vCPUs (Intel Xeon).", "r²SCAN+U single point with band energies (20 atoms, 24 k-points, bands at 1 k-point, spin-polarised): 39 s on 4 vCPUs (AMD EPYC).", "HSE06 single point with band energies (20 atoms, 24 k-points, bands at 4 k-points, spin-polarised): 9.3 min on 16 vCPUs (Intel Xeon).", "HSE06 single point, with its SCF unconverged (60 atoms, 6 k-points, spin-polarised, cell with vacuum): 13 min on 16 vCPUs (AMD EPYC).", "HSE06 single point, unfinished (60 atoms, 6 k-points, spin-polarised, cell with vacuum): 20 h on 16 vCPUs (AMD EPYC).", "HSE06 single point (40 atoms, 6 k-points, spin-polarised, cell with vacuum): 91 min on 16 vCPUs (AMD EPYC).", "Together these used 614 vCPU-hours.", "These runs were for 3 cuts of its faces together."]}}